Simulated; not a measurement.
{"formula": "NiRu4Ir7", "space_group": "P-1", "property": "magnetic ground state among collinear orders", "method": {"name": "r²SCAN", "program": "dft", "known_error": "On metals of V to Ni other than oxides and halides in our tests, it told rightly whether a magnet has a net moment or is an antiferromagnet in 82 of 96, made strong magnets' net moments 14% too large on average, and gave moments to 13 of 22 that have no magnetic order. Its competing phases and elements may have used any of our builds. Put on one zero, their energies agreed within 0.13 meV per atom in nine of ten, but about one magnetic run in fifty ended in another state."}, "notes": ["The moments are spins alone, and a site's is that within a sphere whose radius is about 0.4 of its atom's shortest bond.", "The values with spin–orbit coupling rest on a further run, with no atom moved and the spins started along c. All the others leave it out.", "Plain r²SCAN's moments in the antiferromagnetic metals that we tested were about right where the measured ones are large, but 1 to 2 μB too high where those are about 2 μB or less. Plain r²SCAN also gives moments, small or large, to many metals that have no magnetic order."], "caution": "Some of these results are doubtful; see the notes after them.", "structure": {"cell": {"a": 4.649, "b": 5.372, "c": 7.116, "alpha": 100.92, "beta": 109.04, "gamma": 90.04}, "sites": [["Ni", "1a", 0, 0, 0], ["Ru", "2i", 0.0007, 0.8336, 0.3365], ["Ru", "2i", 0.4995, 0.5834, 0.3333], ["Ir", "1c", 0, 0.5, 0], ["Ir", "2i", 0.0027, 0.3336, 0.3384], ["Ir", "2i", 0.497, 0.2493, 0.9992], ["Ir", "2i", 0.5, 0.9177, 0.6662]], "relaxed_in": "r²SCAN", "starting_structure": "a calculated one from the Alexandria database"}, "values": {"magnetic_order": "antiferromagnetic", "kind_of_order_is_decided_in_this_method": false, "net_moment_μB_per_formula_unit": 0.0, "site_moments_μB": {"Ni": [0.23, -0.23]}, "with_spin_orbit": {"sizes_of_spin_moments_μB": {"Ni": 0.0}}, "without_it_on_the_same_k_points": {"sizes_of_spin_moments_μB": {"Ni": 0.23}}}, "ground_state": {"method": "r²SCAN", "program": "dft", "energy_above_hull_meV_per_atom": 35}, "notes_on_the_results": {"notes": ["The magnetic order is undecided, since the lowest states are too close to rank with confidence. The values are for one of them. Spins are parallel out to 4.65 Å, and opposed in all of the Ni–Ni pairs at 5.37 Å and in half at 7.11 Å. The spins form alternating (010) layers, 5.3 Å apart. Only some starts reach its moments, and DFT often gives such a metal moments that the real one lacks, so this one's may not be real.", "This is the lowest state found from ten collinear starts. With the two compared states relaxed and with the full k-points, this state lies 0.5 meV per Ni below the state without moments.", "The moments vanish in a run with spin–orbit coupling, so the magnetic order that is given may exist only without it."]}}